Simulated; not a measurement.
{"title": "On MgF₂(110), one Mg atom takes 1 OH in exchange for the surface's halide", "sort": "ligand exchange", "process": "A model of a step in thermal atomic layer etching. Materials and reagents are varied systematically, so this pair needn't be a known or workable etch.", "surface": "MgF₂(110). The reacting atom is one of the top Mg atoms, chosen for its low coordination. It starts with 5 F as neighbours, of which no F is terminal.", "notation": "Each energy is that of its equation's right side less the left, so it's negative where energy is released. What isn't in square brackets is a gas.", "series": [{"series": "On fluorides and fluorinated surfaces, a metal atom takes 1 OH in exchange for the surface's halide", "what_changes": "the surface", "here": "MgF₂(110)"}, {"series": "On MgF₂(110), one Mg atom takes 1 of an anionic ligand in exchange for the surface's halide", "what_changes": "the ligand", "here": "OH"}, {"series": "On MgF₂(110), one Mg atom takes one OH after another", "what_changes": "their number", "here": 1}], "method": {"slab": "The slab was cut from the crystal, at r²SCAN+rVV10's lattice, as a stoichiometric and nonpolar one whose ending the learned potential PET-MAD chose. Both its sides were relaxed in r²SCAN+rVV10 before its lowest atoms were held. For this record DFT relaxed all but the 40 held atoms of the slab's 144 (Mg₄₈F₉₆), in a periodic cell of 13.02 by 13.78 Å at 62° (1.58 nm²) that is 30 Å high.", "dft": "Plane-wave PAW DFT in our DFT code, with a cutoff of 570 eV (around which the plane waves fade out), the Γ point alone, Gaussian smearing of 0.02 eV and a dipole correction. Each gas is one molecule in a box, at the same cutoff. Structures were converged on r²SCAN+rVV10's own forces, to 0.03 eV/Å unless a doubt says otherwise, by our optimiser, in which a learned potential only chooses the next point. Each energy is then a single point with a search for lower electronic states, magnetic ones included. The values in HSE06-D3(BJ), rev-vdW-DF2, RPBE and ωB97M-V are such single points on r²SCAN+rVV10's structures, and not those methods' own minima or saddles. RPBE has no dispersion term, so can put a state that dispersion binds, as it does a large adsorbed molecule, far too high.", "search": "Each changed surface was searched with the potential PET-MAD-S 1.6, learned from r²SCAN without spin, with D3(BJ) added, in 144 to 528 relaxations from random starts, short hot dynamics, ligands placed anew and hops of anions. Only forms in which every ligand is whole and bonded to the reacting atom, and no other metal atom has moved by over 1.6 Å, were counted. Those counts include a deeper search, from new starts and with more moves of anions, for the surface without its Mg atom and 2 F. The vacancy was also searched without the limit on moves. Molecules' shapes and spins were searched with the learned potential OrbMol-v2. DFT relaxed the lowest one or few of each, and its own lowest is given. A lower form may exist.", "crystal": "The bulk crystal is MgF₂ in the space group P4_2/mnm, relaxed in r²SCAN+rVV10, with a 5×5×7 mesh of k-points."}, "known_errors": ["This sort missed our check against the temperatures at which chlorosilanes and TiCl₄ begin to etch fluoride powders, which tests only an order. Over 17 cases, the energy of an atom's whole removal from one flat face in r²SCAN+rVV10 put 28 of 38 like pairs (74%) in the measured order, where the mark was 75% and chance gives 50%. Those cases rest on seven slabs, and no other ligand or sort of surface was tested.", "A search with twice the effort and another seed led DFT to a form of one of the changed surfaces over 0.1 eV lower in 11 of 46 repeated cases (by up to 1.33 eV). Those repeats were made without any deeper search. On halides, slabs with 1.5 to 2.1 times the atoms changed 12 cases' energies by 0.076 eV on average (2.1% of their mean size), and by at most 0.22. VASP, on the same structures and where it found the same total moments, changed 26 cases' energies by 0.035 eV on average (1.3% of their mean size), and by at most 0.18. A finer k-mesh changed 24 cases' energies by 0.007 eV on average (0.2% of their mean size), and by at most 0.08.", "With two or more ligands on the atom, one search alone can miss a far lower form. ", "Molecules and crystals passed our check of the changes between like cases, against measured or tabulated enthalpies, which include the vibrations that these energies lack. r²SCAN+rVV10's mean errors, with their shares of the enthalpies' mean size, were 0.17 eV (5%) for 19 sublimations of halides, 0.10 eV (9%) for 13 gaseous dimers and adducts, 0.31 eV (33%) for 9 gas reactions that each exchange two to four F for Cl (half of it from InF₃ alone) and 0.33 eV (35%) for 4 reactions that form gaseous acetylacetonates. In the first two groups its values mostly lie above the enthalpies. On r²SCAN+rVV10's structures the four shares were 4, 8, 50 and 52% in HSE06-D3(BJ); 11, 10, 39 and 46% in rev-vdW-DF2; 43, 42, 41 and 53% in RPBE; 4, 5, 35 and 24% in ωB97M-V.", "Energies are electronic ones, extrapolated to no smearing, with no zero-point, thermal or entropy terms and no spin–orbit coupling. They hold for this slab and coverage, and the slab's size wasn't varied for this case.", "These are differences between minima. No barrier was calculated, nor any decomposition of the ligands, and each gas is the one written molecule, though some would condense or form larger ones."], "values": [{"quantity": "energy to take up the last ligand from its acid", "definition": "[the starting surface] + H₂O → [the surface with 1 OH on its Mg atom and 1 F fewer] + HF", "eV": {"r²SCAN+rVV10": 0.58, "HSE06-D3(BJ)": 0.53, "rev-vdW-DF2": 0.55, "RPBE": 0.66, "ωB97M-V": 0.54}, "agreement": "The 4 methods with dispersion agree on the sign, and span 0.05 eV, or 9% of r²SCAN+rVV10's value. RPBE, without dispersion, has the same sign as r²SCAN+rVV10."}, {"quantity": "energy for the atom to leave with its ligands", "definition": "[the surface with 1 OH on its Mg atom and 1 F fewer] → [the surface without its Mg atom and 2 F] + MgF(OH)", "eV": {"r²SCAN+rVV10": 6.29, "HSE06-D3(BJ)": 6.07, "rev-vdW-DF2": 5.54, "RPBE": 4.42, "ωB97M-V": 6.06}, "agreement": "The 4 methods with dispersion agree on the sign, and span 0.75 eV, or 12% of r²SCAN+rVV10's value. RPBE, without dispersion, has the same sign as r²SCAN+rVV10."}, {"quantity": "energy for the atom to leave as its plain halide", "definition": "[the starting surface] → [the surface without its Mg atom and 2 F] + MgF₂", "eV": {"r²SCAN+rVV10": 6.21, "HSE06-D3(BJ)": 5.95, "rev-vdW-DF2": 5.42, "RPBE": 4.37, "ωB97M-V": 5.95}, "agreement": "The 4 methods with dispersion agree on the sign, and span 0.79 eV, or 13% of r²SCAN+rVV10's value. RPBE, without dispersion, has the same sign as r²SCAN+rVV10."}, {"quantity": "energy of the whole removal from this site", "definition": "[the starting surface] + H₂O → [the surface without its Mg atom and 2 F] + MgF(OH) + HF", "eV": {"r²SCAN+rVV10": 6.87, "HSE06-D3(BJ)": 6.6, "rev-vdW-DF2": 6.09, "RPBE": 5.07, "ωB97M-V": 6.6}, "agreement": "The 4 methods with dispersion agree on the sign, and span 0.78 eV, or 11% of r²SCAN+rVV10's value. RPBE, without dispersion, has the same sign as r²SCAN+rVV10."}, {"quantity": "energy of the vacancy's healing", "definition": "[the surface without its Mg atom and 2 F] → [the surface without its Mg atom and 2 F, with its other metal atoms free to change sites]", "eV": {"HSE06-D3(BJ)": -0.99, "rev-vdW-DF2": -1.0, "RPBE": -0.99, "ωB97M-V": -1.03}}, {"quantity": "energy of the whole removal from the bulk crystal", "definition": "[one Mg atom's share of the bulk crystal] + H₂O → MgF(OH) + HF", "eV": {"r²SCAN+rVV10": 5.04, "HSE06-D3(BJ)": 4.88, "rev-vdW-DF2": 4.49, "RPBE": 3.74, "ωB97M-V": 4.82}, "agreement": "The 4 methods with dispersion agree on the sign, and span 0.55 eV, or 11% of r²SCAN+rVV10's value. RPBE, without dispersion, has the same sign as r²SCAN+rVV10."}], "notes": ["The energies of leaving and removal are to the vacancy at the atom's own site. Adding the energy of healing gives them once its neighbours have moved."], "states": {"about": "All of these are r²SCAN+rVV10's, unless a key names another method. An atom's number is its place in the cell, and a bonded neighbour is any atom within about 1.3 times the sum of the covalent radii. A slab's gap and edges are those of the whole thin slab at its k-points, surface states and underside included, so they aren't the material's own. Where a molecule has no bound empty level, its LUMO is a state of its box. The dipole is the whole cell's, and is positive where its positive end is on top. Numbers differ from state to state. Positions are those of the reacting atom, its ligands and their bonded neighbours, or of the atoms around a vacancy, with the vacuum along +z.", "each": [{"state": "the starting surface", "formula": "Mg₄₈F₉₆", "bonded_neighbours_Å": {"Mg47": "F111 1.91, F96 1.96, F128 1.96, F121 1.96, F118 1.96"}, "bonds_that_tie_it_to_the_surface_Å": {"Mg47": [1.91, 1.96, 1.96, 1.96, 1.96]}, "bader_charges_e": {"Mg47": 1.8}, "gap_eV": {"r²SCAN+rVV10": 6.8, "HSE06-D3(BJ)": 8.13}, "band_edges_from_the_vacuum_eV": {"r²SCAN+rVV10": {"highest_filled": -9.19, "lowest_empty": -2.39}, "HSE06-D3(BJ)": {"highest_filled": -10.33, "lowest_empty": -2.2}}, "dipole_e_Å": 0.01, "positions_Å": "Mg47 3.25 3.04 13.72; F96 2.03 4.55 13.90; F111 3.25 3.04 11.81; F118 4.48 1.52 13.90; F121 4.49 4.55 13.90; F128 2.03 1.52 13.91"}, {"state": "the surface with 1 OH on its Mg atom and 1 F fewer", "formula": "Mg₄₈HOF₉₅", "bonded_neighbours_Å": {"Mg47": "F111 1.92, F121 1.96, F118 1.97, F96 1.98, O144 2.00"}, "bonds_that_tie_it_to_the_surface_Å": {"Mg47": [1.92, 1.96, 1.97, 1.98]}, "ligands'_bonds_to_metal_atoms_Å": ["OH: O144–Mg20 2.13, O144–Mg46 2.01, O144–Mg47 2.00"], "rise_from_its_starting_place_Å": 0.02, "bader_charges_e": {"Mg47": 1.79, "O144": -1.45, "sum over the ligands": -0.85}, "gap_eV": {"r²SCAN+rVV10": 6.7, "HSE06-D3(BJ)": 7.95}, "band_edges_from_the_vacuum_eV": {"r²SCAN+rVV10": {"highest_filled": -8.98, "lowest_empty": -2.28}, "HSE06-D3(BJ)": {"highest_filled": -10.04, "lowest_empty": -2.09}}, "dipole_e_Å": 0.11, "positions_Å": "Mg20 0.01 1.52 13.88; Mg46 3.30 0.01 13.74; Mg47 3.29 3.03 13.74; F96 2.05 4.56 13.95; F111 3.20 3.03 11.82; F118 4.57 1.52 13.71; F121 4.51 4.56 13.87; O144 2.10 1.52 14.30; H145 1.84 1.52 15.23"}, {"state": "H₂O", "formula": "H₂O", "bonded_neighbours_Å": {"H1": "O2 0.96"}, "bader_charges_e": {"H1": 0.57, "O2": -1.14}}, {"state": "HF", "formula": "HF", "bonded_neighbours_Å": {"H1": "F2 0.92"}, "bader_charges_e": {"H1": 0.72, "F2": -0.72}}, {"state": "the surface without its Mg atom and 2 F", "formula": "Mg₄₇F₉₄", "other_starts_relaxed_by_dft_lie_higher_by_eV": [0.09, 0.3], "bonded_neighbours_Å": {"F109": "Mg31 1.88, Mg29 1.89", "F94": "Mg47 1.87, Mg22 1.88", "F116": "Mg46 1.85, Mg34 1.88", "F125": "Mg20 1.86, Mg46 1.88", "Mg47": "F94 1.87, F131 1.89, F112 1.94, F97 2.03, F121 2.07", "Mg36": "F130 1.87, F131 1.88, F117 1.92, F119 2.04, F118 2.06", "Mg22": "F94 1.88, F127 1.89, F96 1.94, F126 1.98, F95 2.09", "Mg20": "F125 1.86, F133 1.90, F124 1.94, F126 1.99, F93 2.02"}, "gap_eV": {"r²SCAN+rVV10": 6.23, "HSE06-D3(BJ)": 7.53}, "dipole_e_Å": 0.28, "positions_Å": "Mg20 -0.02 1.34 13.72; Mg22 0.05 4.73 13.71; Mg36 6.48 4.38 13.76; Mg47 3.29 5.99 13.79; F94 1.91 4.73 13.98; F109 3.29 3.06 11.81; F116 4.62 1.34 13.96; F125 1.82 1.34 13.99"}, {"state": "MgF(OH)", "formula": "MgHOF", "bonded_neighbours_Å": {"Mg1": "F2 1.75, O3 1.75"}, "bader_charges_e": {"Mg1": 1.78, "F2": -0.89, "O3": -1.48}, "homo_lumo_gap_eV": {"r²SCAN+rVV10": 5.4, "HSE06-D3(BJ)": 6.13}, "positions_Å": "Mg1 8.41 8.21 7.95; F2 9.69 9.39 7.82; O3 7.16 7.00 8.11; H4 6.37 6.48 8.05"}, {"state": "MgF₂", "formula": "MgF₂", "bonded_neighbours_Å": {"Mg1": "F3 1.74, F2 1.74"}, "bader_charges_e": {"Mg1": 1.78, "F3": -0.89}}, {"state": "the surface without its Mg atom and 2 F, with its other metal atoms free to change sites", "formula": "Mg₄₇F₉₄", "bonded_neighbours_Å": {"Mg22": "F95 1.91, F110 1.92, F120 1.97, F117 1.98, F127 1.99", "F110": "Mg22 1.92, Mg29 1.98, Mg31 1.99", "F117": "Mg46 1.95, Mg22 1.98, Mg34 2.05", "F95": "Mg22 1.91, Mg47 1.91", "F127": "Mg46 1.99, Mg22 1.99, Mg20 2.01", "F120": "Mg22 1.97, Mg47 1.97, Mg36 1.98", "Mg20": "F94 1.87, F133 1.90, F126 1.96, F93 2.01, F127 2.01", "Mg24": "F97 1.87, F128 1.90, F100 1.96, F99 2.01, F98 2.01"}, "gap_eV": {"r²SCAN+rVV10": 6.66, "HSE06-D3(BJ)": 7.96}, "dipole_e_Å": 0.46}]}, "run_times": ["r²SCAN+rVV10 relaxation in our DFT code, with the learned potential PET-MAD choosing the steps, 6 runs (141 to 145 atoms): 34 to 122 s each on 16 vCPUs (AMD EPYC, Intel Xeon).", "r²SCAN+rVV10 single point in our DFT code, with a search for lower electronic states, 6 runs (141 to 145 atoms): 56 to 88 s each on 16 vCPUs (AMD EPYC).", "search for low forms with the learned potential PET-MAD and D3(BJ), 5 runs (141 to 145 atoms): 1,077 to 3,923 s each on 16 vCPUs (AMD EPYC, Intel Xeon).", "search for low forms with the learned potential PET-MAD and D3(BJ) (144 atoms): 3,133 s on 32 vCPUs (AMD EPYC).", "rev-vdW-DF2 single point in our DFT code, with a search for lower electronic states, 4 runs (141 to 145 atoms): 37 to 123 s each on 16 vCPUs (AMD EPYC, Intel Xeon).", "RPBE single point in our DFT code, with a search for lower electronic states, 4 runs (141 to 145 atoms): 31 to 103 s each on 16 vCPUs (AMD EPYC).", "HSE06-D3(BJ) single point in our DFT code, with a search for lower electronic states (144 atoms): 17 s on one H100.", "ωB97M-V single point in our DFT code, with a search for lower electronic states, 3 runs (141 to 144 atoms): 32 to 34 s each on one H200.", "HSE06-D3(BJ) single point in our DFT code, with a search for lower electronic states (145 atoms): 551 s on 16 vCPUs (AMD EPYC).", "ωB97M-V single point in our DFT code, with a search for lower electronic states (145 atoms): 1,214 s on 16 vCPUs (AMD EPYC).", "search for a molecule's low forms with the learned potential OrbMol-v2, 4 runs (2 to 4 atoms): 8 to 19 s each on 8 vCPUs (AMD EPYC).", "r²SCAN+rVV10 relaxation of a molecule in our DFT code, with the learned potential OrbMol-v2 choosing the steps, 4 runs (2 to 4 atoms): 12 to 63 s each on 16 vCPUs (AMD EPYC, Intel Xeon).", "r²SCAN+rVV10 single point of a molecule in our DFT code, with a search for lower electronic states, 4 runs (2 to 4 atoms): 31 to 48 s each on 8 vCPUs (AMD EPYC).", "rev-vdW-DF2 single point of a molecule in our DFT code, with a search for lower electronic states, 4 runs (2 to 4 atoms): 17 to 32 s each on 8 vCPUs (AMD EPYC).", "RPBE single point of a molecule in our DFT code, with a search for lower electronic states, 4 runs (2 to 4 atoms): 9 to 30 s each on 8 vCPUs (AMD EPYC, Intel Xeon).", "HSE06-D3(BJ) single point of a molecule in our DFT code, with a search for lower electronic states, 4 runs (2 to 4 atoms): 19 to 55 s each on 8 vCPUs (AMD EPYC, Intel Xeon).", "ωB97M-V single point of a molecule in our DFT code, with a search for lower electronic states, 4 runs (2 to 4 atoms): 62 to 111 s each on 8 vCPUs (AMD EPYC).", "HSE06-D3(BJ) single point in our DFT code, with a search for lower electronic states, 2 runs (141 atoms): 14 to 17 s each on one H200.", "r²SCAN+rVV10 single point of the bulk crystal in our DFT code, with a search for lower electronic states (6 atoms): 4 s on 16 vCPUs (AMD EPYC).", "rev-vdW-DF2 single point of the bulk crystal in our DFT code, with a search for lower electronic states (6 atoms): 4 s on 16 vCPUs (AMD EPYC).", "RPBE single point of the bulk crystal in our DFT code, with a search for lower electronic states (6 atoms): 3 s on 16 vCPUs (AMD EPYC).", "HSE06-D3(BJ) single point of the bulk crystal in our DFT code, with a search for lower electronic states (6 atoms): 53 s on 16 vCPUs (AMD EPYC).", "ωB97M-V single point of the bulk crystal in our DFT code, with a search for lower electronic states (6 atoms): 18 s on one H200."]}